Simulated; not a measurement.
{"formula": "Ni3AuSn6", "space_group": "R-3m", "property": "relaxed structure and formation energy", "method": {"name": "r²SCAN", "program": "dft", "known_error": "On alloys and other crystals with few anions or none in our tests, it missed measured formation enthalpies by 0.05 eV per atom and volumes by 1.5% on average. Its competing phases and elements may have used any of our builds. Put on one zero, their energies agreed within 0.13 meV per atom in nine of ten, but about one magnetic run in fifty ended in another state."}, "notes": ["A learned potential took the relaxation's first steps, and DFT finished it. No distortion of lower symmetry was looked for, except any that an order of spins or orbitals brings, so the crystal may be unstable against one.", "The values with spin–orbit coupling rest on a further run, with no atom moved. All the others leave it out.", "The hull is built from a list of measured and predicted phases of these elements, in the same method. Most of those were relaxed by a learned potential and then loosely by DFT, which in a few left the potential's cell as it was.", "In our tests the cohesive energies of 22 transition metals missed by 0.4 eV per atom on average, and a compound carries its elements' errors in proportion.", "The states at the Fermi level are averaged over about 0.1 eV.", "A label such as Ni1 counts that element's sites, in the structure's order.", "The formation energy is relative to ferromagnetic fcc Ni, fcc Au and grey Sn.", "Our list of phases has no other structure of this formula, so none was compared.", "r²SCAN puts grey tin, the reference for Sn, about 0.1 eV per atom too far below white tin, the metal (against the real difference in Mehl et al., arXiv:2010.07168). So a metal's formation energy can be about 0.1 eV too high for each Sn atom, as our fit to measured intermetallics also finds, with a wide scatter. That changes its energy above the hull only where elemental Sn is a competing phase."], "values": {"formation_energy_eV_per_atom": -0.164, "energy_above_hull_meV_per_atom": 5, "cohesive_energy_eV_per_atom": 3.86, "band_gap_eV": 0.0, "states_at_fermi_level_per_eV_per_atom": 0.38, "unenhanced_sommerfeld_coefficient_mJ_per_K2_per_mol_of_atoms": 0.89, "density_g_per_cm3": 9.07, "volume_Å3_per_atom": 19.86, "magnetic_order": "none", "formation_energy_with_spin_orbit_eV_per_atom": -0.163, "band_gap_with_spin_orbit_eV": 0.0, "states_at_fermi_level_with_spin_orbit_per_eV_per_atom": 0.37, "dimensions_of_bonding": 3, "is_polar": false, "nearest_neighbours_Å": {"Ni–Sn": 2.62, "Ni–Au": 2.65}, "neighbours": {"Ni1": "8 Sn (6 at 2.65 and 2 at 2.76 Å) [cube]", "Ni2": "7 Sn (3 at 2.62, 1 at 2.66 and 3 at 2.73 Å) and 1 Au at 2.65 Å", "Au": "2 Ni at 2.65 Å and 6 Sn at 2.88 Å", "Sn1": "4 Ni (3 at 2.62 and 1 at 2.76 Å) and 6 Sn (3 at 3.05 and 3 at 3.19 Å)", "Sn2": "3 Ni at 2.73 Å, 3 Au at 2.88 Å and 3 Sn at 3.19 Å", "Sn3": "4 Ni (3 at 2.65 and 1 at 2.66 Å) and 6 Sn (3 at 3.05 and 3 at 3.13 Å)"}, "lowest_mixture_of_other_formulas": [{"formula": "Ni2AuSn4", "space_group": "R-3m", "share_of_atoms": 0.7, "formation_energy_eV_per_atom": -0.181, "structure_is_from": "the Materials Project"}, {"formula": "NiSn", "space_group": "P6_3/mmc", "share_of_atoms": 0.2, "formation_energy_eV_per_atom": -0.21}, {"formula": "Sn", "share_of_atoms": 0.1}], "energy_above_that_mixture_meV_per_atom": 5}, "structure": {"cell": {"a": 4.275, "c": 37.659}, "sites": [["Ni", "3a", 0, 0, 0], ["Ni", "6c", 0, 0, 0.4296], ["Au", "3b", 0, 0, 0.5], ["Sn", "6c", 0, 0, 0.0733], ["Sn", "6c", 0, 0, 0.2063], ["Sn", "6c", 0, 0, 0.359]], "relaxed_in": "r²SCAN", "before_relaxation": {"source": "a guess, made by putting other elements into another crystal's structure, and relaxing or resizing it with learned potentials", "space_group": "R-3m", "cell": {"a": 4.267, "c": 37.733}, "sites": [["Ni", "3a", 0, 0, 0], ["Ni", "6c", 0, 0, 0.4294], ["Au", "3b", 0, 0, 0.5], ["Sn", "6c", 0, 0, 0.0735], ["Sn", "6c", 0, 0, 0.2063], ["Sn", "6c", 0, 0, 0.3587]]}}, "notes_on_the_results": {"notes": ["The relaxed crystal is itself among the listed phases, one built by analogy with a form of Ni₃AuSi₆.", "No lower state came from starting with parallel spins."]}, "run_times": {"relaxation_and_ground_state": ["The learned potential PET-OMat, first guess at the structure, which DFT may not use (10 atoms): 11 s on 4 vCPUs (AMD EPYC).", "r²SCAN single point, 5 runs (10 atoms): from 10 s (64 k-points, spin-polarised) to 23 s (578 k-points) on 4 vCPUs (AMD EPYC), summing to 70 s.", "r²SCAN relaxation, 2 runs (10 atoms, 5 steps): 10 s (196 k-points) and 17 s (578 k-points) on 16 vCPUs (AMD EPYC).", "r²SCAN single point with band energies (10 atoms, 338 k-points, bands at 148 k-points): 13 s on 16 vCPUs (AMD EPYC).", "r²SCAN single point with density of states (10 atoms, 98 k-points, 784-point k-mesh for the density of states): 20 s on 4 vCPUs (AMD EPYC).", "r²SCAN+SOC single point with density of states (10 atoms, 98 k-points, 784-point k-mesh for the density of states): 23 s on 16 vCPUs (AMD EPYC).", "Together these used 24 vCPU-minutes."]}}